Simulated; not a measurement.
{"formula": "LaAuSn", "space_group": "F-43m", "property": "refractive index and optical absorption", "method": {"name": "r²SCAN by independent particles, moved to HSE06's gap, without excitons, local fields, phonons or spin–orbit coupling", "program": "dft", "known_error": "In our tests on 54 crystals with direct gaps over 1.2 eV, it missed the refractive index measured below the gap by 3% on average, while Abbe numbers were about a quarter too high, and absorption near the edge was often only half the measured."}, "notes": ["The remaining notes are on the crystal's structure and ground state.", "The ground state's two gaps alone don't show whether spin–orbit coupling has inverted the bands.", "In an intermetallic compound, boride, carbide or silicide of a transition metal, the gap in r²SCAN can be too wide as well as too narrow.", "With spin–orbit coupling a gap in r²SCAN is usually too narrow, unless the bands are inverted, so it needn't be nearer the real one than the gap without."], "caution": "Some of these results are doubtful; see the notes after them.", "values": {"refractive_index_at_long_wavelengths": 4.53, "electronic_permittivity": 20.5, "refractive_index_at_589_nm": 4.52, "abbe_number": null, "onset_of_direct_absorption_at_1_per_μm_eV": 0.9, "onset_above_band_gap_eV": 0.57, "onset_of_direct_absorption_at_10_per_μm_eV": 1.35, "direct_absorption_at_589_nm_per_μm": 70, "efficiency_of_an_ideal_solar_cell_0.5_μm_thick_by_direct_absorption_percent": 4.2}, "structure": {"cell": {"a": 6.967}, "sites": [["La", "4a", 0, 0, 0], ["Au", "4c", 0.25, 0.25, 0.25], ["Sn", "4b", 0.5, 0.5, 0.5]], "relaxed_in": "r²SCAN", "starting_structure": "a calculated one from the Open Quantum Materials Database"}, "ground_state": {"method": "r²SCAN", "program": "dft", "energy_above_hull_meV_per_atom": 0, "magnetic_order": "none"}, "notes_on_the_results": {"notes": ["Every transition is moved up by 0.49 eV, which makes the least direct gap 0.85 eV, as in HSE06. The band gap in HSE06 is 0.32 eV, and without phonons nothing is absorbed between the two.", "The transition across r²SCAN's least direct gap, at Γ, is allowed: its Kane energy 2|p|²/m is 11.46 eV, as a mean over polarisations. That is summed over the 3 transitions within about 0.03 eV of the lowest.", "Up to 8 eV, the mean ε₂, smoothed, has peaks of 33 at 1.9 eV, 14 at 3.7 eV and 15 at 4.8 eV.", "Light of 589 nm lies above the direct gap, so the index there is the real part of a complex one, which we haven't tested and which can change fast with the wavelength. The index doesn't rise from 656 nm to 486, where it is 5.42 and 3.45, so it has no Abbe number.", "Sunlight (AM1.5G) offers 68.5 mA/cm² above the band gap of 0.32 eV, of which a film 500 nm thick on a mirror, with no reflection at its front, absorbs 49.7 by direct transitions. With only the radiative loss of a perfect absorber with that gap, a film's efficiency would be 4.2%. With so indirect a gap a real film also absorbs with a phonon's help, as silicon does, and could be far more efficient. That is as uncertain as the absorption near the edge.", "The shift exceeds the gap that it corrects, so the strength of the absorption near the edge is uncertain. r²SCAN misplaces the f levels of La, so the transitions from or to them are unreliable.", "Spin–orbit coupling, which is left out, narrows the least direct gap by 0.20 eV, and may move the onsets by as much. A solar cell's efficiency could be far from this one.", "The onsets share the error of HSE06's gap. In our tests on 27 semiconductors to which it gave under 1 eV, HSE06 missed the measured gap by 0.2 eV on average."]}, "run_times": {"this_property": ["HSE06 single point with band energies, 2 runs (3 atoms, 6×6×6 k-mesh, bands at 2 k-points): 17 to 20 s each on 16 vCPUs (AMD EPYC).", "r²SCAN single point with independent-particle optics, 2 runs (3 atoms, 7×7×7 k-mesh): 5 s (1 k-point for the optics, 17 empty bands) and 16 s (28 empty bands) on 4 vCPUs (AMD EPYC).", "Together these used 11 vCPU-minutes."]}}